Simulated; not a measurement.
{"formula": "Sr2Ni3PdAs4", "space_group": "P-4m2", "property": "plasma frequency and Fermi velocity", "method": {"name": "r²SCAN", "program": "The DFT code and BoltzTraP2 26.3.1", "known_error": "In our tests on 28 metals, its plasma frequencies missed the measured ones by 13% in the median and were mostly too high, most of all in the magnets Fe and FeSn, at 1.7 and 2.6 times the measured."}, "notes": ["BoltzTraP2 interpolated the bands from 720 irreducible k-points. The sums over the Fermi surface are at 300 K, without spin–orbit coupling. The plasma frequency is Drude's, unscreened. All electrons are taken to have one mean free path λ, which isn't calculated. Correlations that make electrons heavier are left out."], "structure": {"cell": {"a": 4.286, "c": 9.701}, "sites": [["Sr", "2g", 0, 0.5, 0.2529], ["Ni", "1a", 0, 0, 0], ["Ni", "2g", 0, 0.5, 0.6134], ["Pd", "1b", 0.5, 0.5, 0], ["As", "1c", 0.5, 0.5, 0.5], ["As", "1d", 0, 0, 0.5], ["As", "2g", 0, 0.5, 0.862]], "relaxed_in": "r²SCAN", "starting_structure": "a calculated one from the Alexandria database"}, "values": {"plasma_frequency_eV": 3.69, "rms_fermi_velocity_1e5_m_per_s": 3.92, "resistivity_times_mean_free_path_1e-16_ohm_m2": 16.6, "lowest_plasma_frequency_eV": 2.78, "highest_plasma_frequency_eV": 4.07, "resistivity_times_mean_free_path_along_best_axis_1e-16_ohm_m2": 13.7, "resistivity_times_mean_free_path_along_worst_axis_1e-16_ohm_m2": 29.0}, "ground_state": {"method": "r²SCAN", "program": "dft", "energy_above_hull_meV_per_atom": 23, "magnetic_order": "none"}, "notes_on_the_results": {"notes": ["The plasma frequency is 4.07 eV in the ab plane and 2.78 along c, with a root mean square of 3.69. On their own k-mesh, these sums have 0.60 states per eV and atom at the Fermi level.", "The resistivity times λ is 13.7 × 10⁻¹⁶ Ω m² in the ab plane and 29.0 along c, with a harmonic mean of 16.6."]}, "run_times": {"this_property": ["r²SCAN single point with band energies (10 atoms, 256 k-points, bands at 56 k-points): 35 s on 4 vCPUs (AMD EPYC).", "r²SCAN single point with band energies, 6 runs (10 atoms, 256 k-points): from 18 s (bands at 126 k-points) to 42 s (bands at 320 k-points) on 16 vCPUs (AMD EPYC), summing to 3.0 min.", "BoltzTraP2, band interpolation and Boltzmann transport, 4 runs (10 atoms, 6 bands): from 5 s (56 irreducible k-points) to 8 s (720 irreducible k-points) on 4 vCPUs (AMD EPYC), summing to 24 s.", "Together these used 52 vCPU-minutes."]}}